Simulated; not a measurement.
{"formula": "BaGaSn", "space_group": "P6_3/mmc", "property": "optical response and colour of a metal", "method": {"name": "r²SCAN", "program": "dft", "known_error": "In our tests on 21 metals, its reflectance near 633 nm missed the measured one by 4 percentage points in the median, but by 19 to 28 in copper, TiN and AuAl₂, and in an earlier test by 38 in VN."}, "notes": ["The spectrum is that of independent particles, without local fields or spin–orbit coupling. The free electrons' damping isn't calculated, but taken as 0.1 eV. The transitions between bands are smeared by 0.1 eV, and their lifetimes, which would smooth peaks and dips, are left out.", "A reflectance is a flat surface's at normal incidence, and the colour is that of its mirror reflection in daylight. They and ε are means over polarisations. The film is free-standing and has that mean ε, and the sunlight is AM1.5G. The sphere is far smaller than the wavelength, and a value for a range is a mean over photon energy. The dip is the lowest clear local minimum from 390 to 750 nm, and its place is only rough.", "The lowest plasmon is taken as the first energy at which ε₁ rises through zero with an ε₂ under 2, or under 5 if that zero is sharp. The strongest peak of energy loss can lie far higher. Over 8 eV ε₁ often grazes zero, so the plasmon can be many eV wide, and another zero could have counted. Its energy hasn't been tested against measurement."], "caution": "The crystal's structure or ground state is in some doubt; see the notes after the results.", "structure": {"cell": {"a": 4.619, "c": 20.735}, "sites": [["Ba", "2a", 0, 0, 0], ["Ba", "2b", 0, 0, 0.25], ["Ga", "4f", "1/3", "2/3", 0.1475], ["Sn", "4f", "1/3", "2/3", 0.6161]], "relaxed_in": "r²SCAN", "starting_structure": "a calculated one from the Alexandria database"}, "values": {"unscreened_plasma_energy_of_free_electrons_eV": 2.53, "least_unscreened_plasma_energy_over_polarisations_eV": 2.43, "polarisation_of_plasmon_and_onset": "along c", "lowest_plasmon_eV": 10.97, "interband_onset_eV": null, "reflectance_percent": {"450 nm": 45, "550 nm": 42, "633 nm": 43, "650 nm": 42}, "permittivity_at_633_nm": {"ε1": 8.6, "ε2": 20}, "dip_in_reflectance": {"wavelength_nm": 670, "reflectance_percent": 42}, "interband_ε2": {"0.5 eV": 23, "0.75 eV": 16, "1 eV": 15, "1.25 eV": 14, "1.5 eV": 15, "2 eV": 20, "3 eV": 14, "5 eV": 7.1}, "colour_CIELAB": {"L*": 72, "a*": 1, "b*": -3, "C*": 3}, "sunlight_absorbed_by_an_opaque_piece_percent": 54, "daylight_through_a_10_nm_film_percent": 26, "width_of_hyperbolic_range_eV": 0.0, "absorption_of_a_small_sphere_in_water_um2_per_um3": {"400 to 700 nm": 12, "700 to 1350 nm": 7.7}, "mean_interband_ε2_from_800_to_2500_nm": 16}, "ground_state": {"method": "r²SCAN", "program": "dft", "energy_above_hull_meV_per_atom": 0, "magnetic_order": "none"}, "notes_on_the_results": {"notes": ["The free electrons' plasma energy is 2.53 eV (2.4 across c and 2.7 along c). The plasmon is given for light polarised along c, where the crystal conducts best. That polarisation's ε₁ first rises through zero at 0.35 eV, but with an ε₂ of 23 that is too damped to count as a plasmon. The lowest zero that is sharp, or has little loss, is the plasmon at 10.97 eV.", "Up to 8 eV, the mean ε₂ of the transitions between bands has local peaks of 23 at 0.6 eV and 20 at 2.0 eV. For light polarised along c, the ε₂ of the transitions between bands is already over 1 at 0.3 eV, the lowest energy that is looked at, so no onset is given. A clear window, in which it stays under 1 just above the plasmon, is looked for only where the plasmon lies under 5 eV.", "At 633 nm, by axis, ε is 11 + 28i across c and 2.9 + 3.9i along c. Depending on the polarisation, it reflects 55% across c and 19% along c, a contrast of 35 points by the unrounded values.", "Between 0.5 and 5 eV, a small sphere of it in water absorbs with its most prominent peak at 1.74 eV, where its cross-section for each volume is 10 μm² per μm³ and ε is 0.58 + 5.2i for the polarisation that absorbs most. By 5 eV that cross-section has risen further, to 78. The sphere's plasmon needs ε₁ near −3.5 and a small ε₂.", "From 2.53 eV to 5.22 eV, ε₁ is negative for one polarisation and positive for another, and that is the widest of several such stretches. But to count as hyperbolic it has to be larger in size than ε₂ in both, and no such range is 0.05 eV wide. Within that stretch it comes nearest at 3.80 eV, where ε is −5.2 + 11i across c and 4.5 + 9.1i along c.", "The remaining notes are on the crystal's structure and ground state.", "Learned potentials relaxed some other structures of this formula and put them higher, and DFT didn't calculate them, so one may still be lower."]}, "run_times": {"this_property": ["r²SCAN single point with independent-particle optics (12 atoms, 300 k-points, 199 bands, k·p interpolation between the k-points): 3.0 min on 4 vCPUs (AMD EPYC)."]}}